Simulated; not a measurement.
{"formula": "Ag2SnTe2S", "space_group": "Cmc2_1", "property": "phonon spectrum", "method": {"name": "harmonic phonons by finite displacements in r²SCAN+rVV10", "program": "The DFT code for the forces and phonopy 4.13 for the interpolation, with our own scripts for the force constants and sums", "known_error": "In our tests of r²SCAN on insulators without moments, the highest optical frequency at Γ, without any longitudinal shift, was typically 1.3% from the measured one (91 crystals) and the entropy at 298 K 1.2% (62), with nine in ten within about 6 and 4%, but one soft polar mode was 30% too low."}, "notes": ["The force constants are from frozen waves at 6 distinct wavevectors, on a superlattice that is at least 14 Å across. The softest waves were calculated again with more k-points.", "The band gap in r²SCAN+rVV10 is too small for Born charges, so the LO–TO splitting is left out near Γ, and the top of each band of modes may be too low. So may the highest frequency, and any gap between the bands may be too wide or not be real.", "The sums over the modes are given whether or not the crystal survives to each temperature, and leave out anharmonicity and thermal expansion.", "An instability between the calculated wavevectors could be missed, as could a weak one to a uniform strain.", "The Debye temperature is that of a Debye spectrum with the same mean frequency, and can lie far from the usual one, which rests on the sound waves.", "The dispersion's lines are in the reciprocal axes of the conventional cell, and run from Γ up to the wave that doubles the primitive cell. A point with * is interpolated, which is least sure for the lowest branches, and can make a real mode imaginary. Without the LO–TO splitting, its longitudinal modes may be too low at ζ = 0, and any interpolated point is less sure.", "Wavevectors q are in the reciprocal axes of the conventional cell.", "The values leave out spin–orbit coupling.", "The remaining notes are on the crystal's structure and ground state.", "r²SCAN+rVV10 puts Cu's and Ag's filled d levels too high, so such a compound's gap is typically 0.6 to 1.1 eV too narrow, and can close."], "caution": "Some of these results are doubtful; see the notes after them.", "values": {"has_imaginary_modes": false, "highest_frequency_cm-1": 296, "optical_frequencies_at_gamma_cm-1": [22, 25, 31, 36, 38, 39, 47, 52, 56, 67, 81, 86, 94, 110, 118, 120, 123, 124, 126, 129, 130, 136, 142, 167, 173, 202, 202, 209, 210, 249, 252, 278, 286], "frequencies_at_zone_boundary_cm-1": {"q = (1/2, 1/2, 0)": [13, 24, 25, 26, 28, 30, 33, 40, 45, 47, 60, 66, 71, 73, 84, 87, 96, 119, 121, 122, 127, 129, 131, 136, 136, 138, 166, 172, 204, 209, 210, 210, 248, 252, 280, 296], "q = (0, 0, 1/2)": [19, 19, 22, 22, 26, 26, 35, 35, 48, 48, 49, 49, 82, 82, 86, 86, 113, 113, 121, 121, 126, 126, 131, 131, 137, 137, 173, 173, 200, 200, 212, 212, 255, 255, 286, 286], "q = (1/2, 1/2, 1/2)": [22, 22, 27, 27, 31, 31, 40, 40, 42, 42, 52, 52, 85, 85, 88, 88, 104, 104, 123, 123, 128, 128, 132, 132, 136, 136, 172, 172, 203, 203, 214, 214, 254, 254, 286, 286], "q = (1, 0, 0)": [22, 27, 28, 28, 29, 31, 38, 40, 44, 50, 58, 62, 68, 72, 83, 92, 105, 119, 120, 120, 129, 130, 130, 134, 135, 135, 167, 172, 202, 202, 212, 218, 249, 250, 278, 289], "q = (1, 0, 1/2)": [25, 25, 25, 25, 36, 36, 39, 39, 45, 45, 51, 51, 83, 83, 88, 88, 110, 110, 120, 120, 127, 127, 131, 131, 137, 137, 172, 172, 201, 201, 216, 216, 254, 254, 284, 284]}, "dispersion_cm-1": {"(ζ, 0, 0)": {"ζ = 0": [0, 0, 0, 22, 25, 31, 36, 38, 39, 47, 52, 56, 67, 81, 86, 94, 110, 118, 120, 123, 124, 126, 129, 130, 136, 142, 167, 173, 202, 202, 209, 210, 249, 252, 277, 286], "ζ = 1/2*": [16, 17, 27, 28, 31, 33, 34, 40, 43, 47, 49, 56, 66, 80, 85, 93, 107, 119, 120, 122, 127, 127, 130, 130, 135, 140, 166, 171, 205, 206, 209, 211, 249, 251, 278, 287], "ζ = 1": [22, 27, 28, 28, 29, 31, 38, 40, 44, 50, 58, 62, 68, 72, 83, 92, 105, 119, 120, 120, 129, 130, 130, 134, 135, 135, 167, 172, 202, 202, 212, 218, 249, 250, 278, 289]}, "(0, ζ, 0)": {"ζ = 0": [0, 0, 0, 22, 25, 31, 36, 38, 39, 47, 52, 56, 67, 81, 86, 94, 110, 118, 120, 123, 124, 126, 129, 130, 136, 142, 167, 173, 202, 202, 209, 210, 249, 252, 277, 286], "ζ = 1/2*": [17, 21, 25, 26, 29, 29, 33, 40, 46, 47, 59, 66, 69, 80, 82, 86, 95, 119, 120, 123, 127, 129, 130, 136, 136, 138, 167, 173, 203, 205, 211, 214, 248, 252, 280, 296], "ζ = 1": [22, 27, 28, 28, 29, 31, 38, 40, 44, 50, 58, 62, 68, 72, 83, 92, 105, 119, 120, 120, 129, 130, 130, 134, 135, 135, 167, 172, 202, 202, 212, 218, 249, 250, 278, 289]}, "(0, 0, ζ)": {"ζ = 0": [0, 0, 0, 22, 25, 31, 36, 38, 39, 47, 52, 56, 67, 81, 86, 94, 110, 118, 120, 123, 124, 126, 129, 130, 136, 142, 167, 173, 202, 202, 209, 210, 249, 252, 277, 286], "ζ = 1/4*": [14, 15, 22, 25, 27, 31, 35, 38, 45, 48, 50, 50, 63, 83, 86, 93, 111, 119, 120, 121, 124, 127, 129, 133, 134, 140, 170, 173, 201, 201, 210, 211, 251, 255, 281, 287], "ζ = 1/2": [19, 19, 22, 22, 26, 26, 35, 35, 48, 48, 49, 49, 82, 82, 86, 86, 113, 113, 121, 121, 126, 126, 131, 131, 137, 137, 173, 173, 200, 200, 212, 212, 255, 255, 286, 286]}}, "density_of_states": {"bin_width_cm-1": 20, "percent_of_modes": [2, 20, 11, 3, 9, 5, 22, 0, 6, 0, 11, 0, 6, 1, 5]}, "mean_frequency_cm-1": 118, "mean_frequency_by_element_cm-1": {"Ag": 74, "Sn": 127, "Te": 104, "S": 225}, "debye_temperature_of_the_mean_frequency_K": 227, "widest_gap_cm-1": 30, "branch_groups": [{"branches": 26, "range_cm-1": [0, 142], "kinetic_energy_percent": {"Ag": 45, "Te": 39, "Sn": 14}}, {"branches": 2, "range_cm-1": [166, 173], "kinetic_energy_percent": {"Te": 56, "Sn": 34}}, {"branches": 4, "range_cm-1": [200, 218], "kinetic_energy_percent": {"S": 44, "Sn": 30, "Te": 21}}, {"branches": 2, "range_cm-1": [248, 255], "kinetic_energy_percent": {"S": 84, "Sn": 14}}, {"branches": 2, "range_cm-1": [277, 296], "kinetic_energy_percent": {"S": 86, "Sn": 14}}], "zero_point_energy_meV_per_atom": 22.0, "vibrational_free_energy_meV_per_atom": {"50 K": 20, "100 K": 11, "200 K": -20, "298 K": -63, "600 K": -237, "1000 K": -527}, "vibrational_entropy_J_per_K_mol_atoms": {"50 K": 11.0, "100 K": 22.0, "200 K": 36.7, "298 K": 46.2, "600 K": 63.2, "1000 K": 75.9}, "isochoric_heat_capacity_J_per_K_mol_atoms": {"50 K": 12.5, "100 K": 19.0, "200 K": 23.0, "298 K": 24.0, "600 K": 24.7, "1000 K": 24.9}, "isochoric_specific_heat_at_298_K_J_per_g_K": 0.232, "mean_on_site_force_constant_N_per_m": {"Ag": 49, "Sn": 155, "Te": 105, "S": 104}, "rms_displacement_along_one_axis_at_298_K_Å": {"Ag": 0.207, "Sn": 0.129, "Te": 0.157, "S": 0.14}, "rms_displacement_along_one_axis_at_0_K_Å": {"Ag": 0.057, "Sn": 0.042, "Te": 0.046, "S": 0.057}, "rms_displacement_by_axis_at_298_K_Å": {"Ag": {"a": 0.216, "b": 0.205, "c": 0.198}, "Sn": {"a": 0.13, "b": 0.131, "c": 0.125}, "Te": {"a": 0.138, "b": 0.17, "c": 0.162}, "S": {"a": 0.161, "b": 0.132, "c": 0.125}}}, "structure": {"cell": {"a": 13.343, "b": 7.507, "c": 7.085}, "sites": [["Ag", "8b", 0.1448, 0.1743, 0], ["Sn", "4a", 0, 0.3425, 0.4975], ["Te", "8b", 0.1694, 0.1762, 0.6142], ["S", "4a", 0, 0.3503, 0.1368]], "relaxed_in": "r²SCAN+rVV10", "starting_structure": "a calculated one from the Alexandria database"}, "ground_state": {"method": "r²SCAN+rVV10", "program": "dft", "energy_above_hull_meV_per_atom": 72, "magnetic_order": "none"}, "notes_on_the_results": {"notes": ["With so small a gap the electrons are smeared by 0.15 eV, as a metal's are, which can put some of them across it.", "The zone's boundary is listed only where a wave doubles the cell. The softest mode there has 55% of its kinetic energy on Ag and 35% on Te. Ag moves furthest."]}, "run_times": {"this_property": ["r²SCAN+rVV10 single point, 116 runs: from 21 s (12 atoms, 6×6×6 k-mesh) to 2.9 min (24 atoms, 240 k-points) on 16 vCPUs, summing to 2.6 h.", "phonopy, phonon spectrum and thermal properties from given force constants (12 atoms): 2 s on 4 vCPUs (Intel Xeon).", "phonopy, phonon density of states from given force constants (12 atoms): 1 s on 4 vCPUs (Intel Xeon).", "phonopy, phonon dispersion from given force constants (12 atoms): 1 s on 4 vCPUs (Intel Xeon).", "Together these used 42 vCPU-hours."]}}